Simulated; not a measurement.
{"formula": "SrCe2S4", "space_group": "I-42d", "property": "band gap", "method": {"name": "HSE06, without phonons or spin–orbit coupling", "program": "dft", "known_error": "We have no test on such magnets, and in our tests on 44 magnetic insulators of 3d metals HSE06 missed the measured gap by 0.7 eV on average."}, "notes": ["Whether the gap is direct is judged in the zone of the magnetic cell, which is twice as large as the crystal's primitive cell and folds its bands.", "The remaining notes are on the crystal's structure and ground state.", "r²SCAN leaves the 4f electron of trivalent Ce at the Fermi level, which can make an insulator a metal. A partly filled 4f shell has several states in r²SCAN, and a calculation can end in one that is up to 0.1 eV per atom above the lowest.", "r²SCAN can choose the wrong magnetic order, or give one to a crystal that really has none."], "caution": "The crystal's structure or ground state is in some doubt; see the notes after the results.", "structure": {"cell": {"a": 8.765, "c": 8.717}, "sites": [["Sr", "4a", 0, 0, 0], ["Ce", "8d", 0.3727, 0.25, 0.125], ["S", "16e", 0.0739, 0.1746, 0.3092]], "relaxed_in": "r²SCAN", "starting_structure": "a calculated one from the Materials Project"}, "values": {"band_gap_eV": 3.13, "gap_type": "direct", "least_direct_gap_eV": 3.13}, "ground_state": {"method": "r²SCAN", "program": "dft", "energy_above_hull_meV_per_atom": 0, "band_gap_eV": 0.95, "magnetic_order": "antiferromagnetic", "kind_of_order_is_decided_in_this_method": false}, "notes_on_the_results": {"notes": ["The remaining notes are on the crystal's structure and ground state.", "The magnetic order is undecided, since the states that were compared may fill their orbitals differently."]}, "run_times": {"this_property": ["HSE06 single point with band energies, with its SCF unconverged, 2 runs (28 atoms, 16 k-points, bands at 5 k-points, spin-polarised): 4.1 to 6.1 min each on 32 vCPUs (Intel Xeon).", "PBEsol+U single point, with its SCF unconverged, 2 runs (28 atoms, 4 k-points, spin-polarised): 12 to 24 min each on 4 vCPUs (Intel Xeon).", "PBEsol+U single point (28 atoms, 4 k-points, spin-polarised): 8.9 min on 16 vCPUs (Intel Xeon).", "PBEsol+U single point (28 atoms, 4 k-points, spin-polarised): 49 s on 4 vCPUs (Intel Xeon).", "PBEsol+U search for the lowest filling of the orbitals (28 atoms, 4 k-points, spin-polarised, light settings): 2.8 min on 4 vCPUs (Intel Xeon).", "HSE06 single point with band energies (28 atoms, 16 k-points, bands at 5 k-points, spin-polarised): 22 min on 32 vCPUs (Intel Xeon).", "Together these used 22 vCPU-hours."]}}